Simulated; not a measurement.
{"formula": "Tb2Ir3Ge5", "space_group": "Ibam", "property": "Bader charges", "method": {"name": "r²SCAN, with Bader's analysis of the density", "program": "our DFT code", "known_error": "In our tests on ten compounds of lanthanides with 4f in the core, our DFT code's charge on the lanthanide was 0.03 to 0.08 e higher than VASP's, and no other element's differed by more."}, "notes": ["Sites are numbered by element in the order of the structure's list, and are given only where an element's atoms differ by 0.05 e or more.", "A Bader charge is not an oxidation state: in a salt it's usually smaller, and in an alloy it also counts how the atoms share the space.", "Our own script averages the atoms' charges, and gives any maximum of the density on a bond between two like atoms of a non-metal or metalloid to those atoms.", "Electrons between the atoms, as in an electride, count as an atom's unless the density has a maximum there.", "The values leave out spin–orbit coupling.", "The remaining notes are on the crystal's structure and ground state.", "Tb is calculated as trivalent, with its 4f electrons held in the core, so their moment and levels are left out. Its PAW file is pslibrary's, regenerated with an added f projector that was set by agreement with VASP.", "The ground state's values with spin–orbit coupling are our DFT code's without it, plus the changes that VASP finds in r²SCAN, since our DFT code can't add it with our PAW files that hold 4f electrons in the core."], "structure": {"cell": {"a": 10.192, "b": 11.722, "c": 6.007}, "sites": [["Tb", "8j", 0.2257, 0.3663, 0], ["Ir", "4a", 0, 0, 0.25], ["Ir", "8j", 0.1115, 0.642, 0], ["Ge", "4b", 0.5, 0, 0.25], ["Ge", "8g", 0, 0.2239, 0.25], ["Ge", "8j", 0.1612, 0.0987, 0]], "relaxed_in": "r²SCAN", "starting_structure": "a calculated one from the Materials Project"}, "values": {"mean_charges_e": {"Tb": 1.68, "Ir": -1.22, "Ge": 0.06}, "charges_of_unlike_sites_e": {"Ir1": -0.93, "Ir2": -1.36, "Ge1": 0.16, "Ge2": 0.09, "Ge3": -0.03}, "mean_basin_volumes_Å3": {"Tb": 16.7, "Ir": 22.0, "Ge": 16.0}}, "ground_state": {"method": "r²SCAN", "program": "our DFT code", "energy_above_hull_meV_per_atom": 0, "magnetic_order_without_4f_moments": "none"}, "run_times": {"this_property": ["Our DFT code, r²SCAN single point with Bader charges (20 atoms, 288 k-points): 32 s on 16 vCPUs (AMD EPYC)."]}}